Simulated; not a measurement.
{"material": "amorphous Y₀.₇Ti₀.₃O₁.₆₅ on 4H-SiC", "family": "amorphous insulators on GaN and silicon carbide", "design": {"channel": "4H-SiC", "host": "Y", "guest": "Ti", "share": 0.3, "nitrogen": 0}, "what": "one periodic stack of amorphous Y₀.₇Ti₀.₃O₁.₆₅ and 4H-SiC(0001), with two interfaces", "formula": "Ti11Y26C120H24O73Si120", "method": "Quenched from the melt with the learned potential PET-MAD, and partly relaxed in r²SCAN with the channel's inner planes held. The barriers use this stack's line-up, HSE06 edges for the channel, and dielectric-dependent PBE0 edges for the vibrating glass. The channel is two mirrored halves, whose backs are capped with hydrogen and face each other across a gap.", "check_against_measurements": {"summary": "Barriers for holes were compared with 18 photoemission values from three groups, mostly of simple oxides on GaN. A change of insulator within one group's values was 0.63 eV off, against 1.03 eV for predicting no change, but among the metal oxides alone it was hardly better than predicting no change. Barriers for electrons failed the same check (1.6 eV off, no better than no change), and oxynitrides, the interface's own dipole and the other properties are unchecked.", "properties": {"barrier for holes": {"bar": "missed, with an error in a change of 0.63 eV, where 0.5 was allowed and predicting no change gives 1.03", "least_change_taken_as_resolved": "0.65 eV"}}, "failed": {"barrier for electrons": "an error in a change of 1.63 eV, against a bar of 0.50 and 1.60 for predicting no change"}}, "caveats": ["The hybrid's gaps of these glasses can miss those of real films by about 2 eV either way. Silica's is 9.9 eV against a measured 8.9 (Afanas'ev and Stesmans, 2000), and MgO's barriers on GaN are 2.3 eV for holes and 0.1 for electrons, against a measured 1.2 and 2.8 (Supardan and colleagues, 2019)."], "caution": "Some of these results are doubtful; see the notes after them.", "quench_ps": 13.8, "barriers_ev": {"electrons": -0.111, "holes": 2.496}, "r2scan_gap_at_one_k_point_ev": 1.819, "largest_force_left_ev_angstrom": 0.079, "structure_from_learned_potential": {"lattice_angstrom": [[9.228, 5.328, 0.0], [-9.228, 5.328, 0.0], [0.0, 0.0, 44.669]], "sites_fractional": [["Si", 0.003, 0.5011, 0.6155], ["Si", 0.1679, 0.8337, 0.6142], ["Si", 0.0036, 0.9994, 0.6126], ["Si", 0.1773, 0.3444, 0.6149], ["Si", 0.343, 0.6774, 0.6147], ["Si", 0.3367, 0.1681, 0.6162], ["Si", 0.5085, 0.5113, 0.614], ["Si", 0.6771, 0.8444, 0.6123], ["Si", 0.5098, 0.0061, 0.6123], ["Si", 0.6744, 0.3331, 0.6149], ["Si", 0.8308, 0.6588, 0.6132], ["Si", 0.851, 0.1719, 0.6131], ["C", 0.1706, 0.6687, 0.6008], ["C", 0.3369, 0.0025, 0.6006], ["C", 0.1723, 0.1716, 0.6011], ["C", 0.3406, 0.5083, 0.6001], ["C", 0.5063, 0.8386, 0.5988], ["C", 0.5053, 0.3366, 0.6019], ["C", 0.6729, 0.6729, 0.5991], ["C", 0.843, 0.0053, 0.5978], ["C", 0.6781, 0.1706, 0.5997], ["C", 0.837, 0.4977, 0.5994], ["C", 0.0005, 0.8304, 0.5998], ["C", 0.0106, 0.341, 0.5997], ["Si", 0.1671, 0.6666, 0.5579], ["Si", 0.3335, 0.0005, 0.5577], ["Si", 0.1678, 0.168, 0.5579], ["Si", 0.3342, 0.5014, 0.5576], ["Si", 0.5005, 0.8337, 0.5569], ["Si", 0.5007, 0.3336, 0.5582], ["Si", 0.6676, 0.6676, 0.557], ["Si", 0.8349, 0.0009, 0.5565], ["Si", 0.669, 0.1677, 0.5573], ["Si", 0.8339, 0.4992, 0.5573], ["Si", 0.9997, 0.8323, 0.5573], ["Si", 0.002, 0.335, 0.5574], ["C", 0.1667, 0.5, 0.5432], ["C", 0.3333, 0.8333, 0.5432], ["C", 0.1667, 1.0, 0.5432], ["C", 0.3333, 0.3333, 0.5432], ["C", 0.5, 0.6667, 0.5432], ["C", 0.5, 0.1667, 0.5432], ["C", 0.6667, 0.5, 0.5432], ["C", 0.8333, 0.8333, 0.5432], ["C", 0.6667, 1.0, 0.5432], ["C", 0.8333, 0.3333, 0.5432], ["C", 0.0, 0.6667, 0.5432], ["C", 0.0, 0.1667, 0.5432], ["Si", 0.1667, 0.5, 0.5008], ["Si", 0.3333, 0.8333, 0.5008], ["Si", 0.1667, 1.0, 0.5008], ["Si", 0.3333, 0.3333, 0.5008], ["Si", 0.5, 0.6667, 0.5008], ["Si", 0.5, 0.1667, 0.5008], ["Si", 0.6667, 0.5, 0.5008], ["Si", 0.8333, 0.8333, 0.5008], ["Si", 0.6667, 1.0, 0.5008], ["Si", 0.8333, 0.3333, 0.5008], ["Si", 0.0, 0.6667, 0.5008], ["Si", 0.0, 0.1667, 0.5008], ["C", 0.1667, 0.6667, 0.4866], ["C", 0.3333, 0.0, 0.4866], ["C", 0.1667, 0.1667, 0.4866], ["C", 0.3333, 0.5, 0.4866], ["C", 0.5, 0.8333, 0.4866], ["C", 0.5, 0.3333, 0.4866], ["C", 0.6667, 0.6667, 0.4866], ["C", 0.8333, 0.0, 0.4866], ["C", 0.6667, 0.1667, 0.4866], ["C", 0.8333, 0.5, 0.4866], ["C", 0.0, 0.8333, 0.4866], ["C", 0.0, 0.3333, 0.4866], ["Si", 0.1667, 0.6667, 0.4444], ["Si", 0.3333, 0.0, 0.4444], ["Si", 0.1667, 0.1667, 0.4444], ["Si", 0.3333, 0.5, 0.4444], ["Si", 0.5, 0.8333, 0.4444], ["Si", 0.5, 0.3333, 0.4444], ["Si", 0.6667, 0.6667, 0.4444], ["Si", 0.8333, 0.0, 0.4444], ["Si", 0.6667, 0.1667, 0.4444], ["Si", 0.8333, 0.5, 0.4444], ["Si", 0.0, 0.8333, 0.4444], ["Si", 0.0, 0.3333, 0.4444], ["C", 1.0, 0.5, 0.4304], ["C", 0.1667, 0.8333, 0.4304], ["C", 0.0, 0.0, 0.4304], ["C", 0.1667, 0.3333, 0.4304], ["C", 0.3333, 0.6667, 0.4304], ["C", 0.3333, 0.1667, 0.4304], ["C", 0.5, 0.5, 0.4304], ["C", 0.6667, 0.8333, 0.4304], ["C", 0.5, 1.0, 0.4304], ["C", 0.6667, 0.3333, 0.4304], ["C", 0.8333, 0.6667, 0.4304], ["C", 0.8333, 0.1667, 0.4304], ["Si", 1.0, 0.5, 0.388], ["Si", 0.1667, 0.8333, 0.388], ["Si", 0.0, 0.0, 0.388], ["Si", 0.1667, 0.3333, 0.388], ["Si", 0.3333, 0.6667, 0.388], ["Si", 0.3333, 0.1667, 0.388], ["Si", 0.5, 0.5, 0.388], ["Si", 0.6667, 0.8333, 0.388], ["Si", 0.5, 1.0, 0.388], ["Si", 0.6667, 0.3333, 0.388], ["Si", 0.8333, 0.6667, 0.388], ["Si", 0.8333, 0.1667, 0.388], ["C", 0.1667, 0.6667, 0.3739], ["C", 0.3333, 0.0, 0.3739], ["C", 0.1667, 0.1667, 0.3739], ["C", 0.3333, 0.5, 0.3739], ["C", 0.5, 0.8333, 0.3739], ["C", 0.5, 0.3333, 0.3739], ["C", 0.6667, 0.6667, 0.3739], ["C", 0.8333, 0.0, 0.3739], ["C", 0.6667, 0.1667, 0.3739], ["C", 0.8333, 0.5, 0.3739], ["C", 0.0, 0.8333, 0.3739], ["C", 0.0, 0.3333, 0.3739], ["H", 0.1667, 0.6667, 0.35], ["H", 0.3333, 0.0, 0.35], ["H", 0.1667, 0.1667, 0.35], ["H", 0.3333, 0.5, 0.35], ["H", 0.5, 0.8333, 0.35], ["H", 0.5, 0.3333, 0.35], ["H", 0.6667, 0.6667, 0.35], ["H", 0.8333, 0.0, 0.35], ["H", 0.6667, 0.1667, 0.35], ["H", 0.8333, 0.5, 0.35], ["H", 0.0, 0.8333, 0.35], ["H", 0.0, 0.3333, 0.35], ["Si", 0.9908, 0.499, 0.0017], ["Si", 0.164, 0.8355, 0.9978], ["Si", 0.9964, 0.0035, 0.9995], ["Si", 0.1584, 0.3321, 0.9987], ["Si", 0.3284, 0.6657, 0.0006], ["Si", 0.3332, 0.1749, 0.9978], ["Si", 0.497, 0.5026, 0.001], ["Si", 0.6647, 0.835, 0.9987], ["Si", 0.5, 0.0028, 0.999], ["Si", 0.6619, 0.3369, 0.0021], ["Si", 0.8324, 0.6678, 0.9996], ["Si", 0.8292, 0.1681, 0.9998], ["C", 0.1619, 0.6679, 0.0136], ["C", 0.3321, 0.0041, 0.0117], ["C", 0.1643, 0.1688, 0.013], ["C", 0.3272, 0.4982, 0.014], ["C", 0.4971, 0.8344, 0.0135], ["C", 0.4958, 0.3357, 0.015], ["C", 0.6662, 0.6691, 0.0136], ["C", 0.8302, 0.002, 0.0138], ["C", 0.6645, 0.169, 0.014], ["C", 0.8289, 0.5026, 0.0156], ["C", 0.9979, 0.8363, 0.0131], ["C", 0.9954, 0.3336, 0.0143], ["Si", 0.166, 0.6673, 0.0561], ["Si", 0.3331, 0.0008, 0.0552], ["Si", 0.1666, 0.1672, 0.0557], ["Si", 0.3318, 0.4991, 0.0562], ["Si", 0.4997, 0.8337, 0.0559], ["Si", 0.4988, 0.3334, 0.0567], ["Si", 0.667, 0.6673, 0.0561], ["Si", 0.8328, 0.0002, 0.0561], ["Si", 0.6664, 0.1667, 0.0563], ["Si", 0.8326, 0.5008, 0.0571], ["Si", 0.9997, 0.8339, 0.0558], ["Si", 0.9994, 0.3331, 0.0564], ["C", 0.1667, 0.5, 0.0703], ["C", 0.3333, 0.8333, 0.0703], ["C", 0.1667, 1.0, 0.0703], ["C", 0.3333, 0.3333, 0.0703], ["C", 0.5, 0.6667, 0.0703], ["C", 0.5, 0.1667, 0.0703], ["C", 0.6667, 0.5, 0.0703], ["C", 0.8333, 0.8333, 0.0703], ["C", 0.6667, 1.0, 0.0703], ["C", 0.8333, 0.3333, 0.0703], ["C", 0.0, 0.6667, 0.0703], ["C", 0.0, 0.1667, 0.0703], ["Si", 0.1667, 0.5, 0.1127], ["Si", 0.3333, 0.8333, 0.1127], ["Si", 0.1667, 1.0, 0.1127], ["Si", 0.3333, 0.3333, 0.1127], ["Si", 0.5, 0.6667, 0.1127], ["Si", 0.5, 0.1667, 0.1127], ["Si", 0.6667, 0.5, 0.1127], ["Si", 0.8333, 0.8333, 0.1127], ["Si", 0.6667, 1.0, 0.1127], ["Si", 0.8333, 0.3333, 0.1127], ["Si", 0.0, 0.6667, 0.1127], ["Si", 0.0, 0.1667, 0.1127], ["C", 0.1667, 0.6667, 0.1269], ["C", 0.3333, 0.0, 0.1269], ["C", 0.1667, 0.1667, 0.1269], ["C", 0.3333, 0.5, 0.1269], ["C", 0.5, 0.8333, 0.1269], ["C", 0.5, 0.3333, 0.1269], ["C", 0.6667, 0.6667, 0.1269], ["C", 0.8333, 0.0, 0.1269], ["C", 0.6667, 0.1667, 0.1269], ["C", 0.8333, 0.5, 0.1269], ["C", 0.0, 0.8333, 0.1269], ["C", 0.0, 0.3333, 0.1269], ["Si", 0.1667, 0.6667, 0.1691], ["Si", 0.3333, 0.0, 0.1691], ["Si", 0.1667, 0.1667, 0.1691], ["Si", 0.3333, 0.5, 0.1691], ["Si", 0.5, 0.8333, 0.1691], ["Si", 0.5, 0.3333, 0.1691], ["Si", 0.6667, 0.6667, 0.1691], ["Si", 0.8333, 0.0, 0.1691], ["Si", 0.6667, 0.1667, 0.1691], ["Si", 0.8333, 0.5, 0.1691], ["Si", 0.0, 0.8333, 0.1691], ["Si", 0.0, 0.3333, 0.1691], ["C", 1.0, 0.5, 0.1831], ["C", 0.1667, 0.8333, 0.1831], ["C", 0.0, 0.0, 0.1831], ["C", 0.1667, 0.3333, 0.1831], ["C", 0.3333, 0.6667, 0.1831], ["C", 0.3333, 0.1667, 0.1831], ["C", 0.5, 0.5, 0.1831], ["C", 0.6667, 0.8333, 0.1831], ["C", 0.5, 1.0, 0.1831], ["C", 0.6667, 0.3333, 0.1831], ["C", 0.8333, 0.6667, 0.1831], ["C", 0.8333, 0.1667, 0.1831], ["Si", 1.0, 0.5, 0.2255], ["Si", 0.1667, 0.8333, 0.2255], ["Si", 0.0, 0.0, 0.2255], ["Si", 0.1667, 0.3333, 0.2255], ["Si", 0.3333, 0.6667, 0.2255], ["Si", 0.3333, 0.1667, 0.2255], ["Si", 0.5, 0.5, 0.2255], ["Si", 0.6667, 0.8333, 0.2255], ["Si", 0.5, 1.0, 0.2255], ["Si", 0.6667, 0.3333, 0.2255], ["Si", 0.8333, 0.6667, 0.2255], ["Si", 0.8333, 0.1667, 0.2255], ["C", 0.1667, 0.6667, 0.2396], ["C", 0.3333, 0.0, 0.2396], ["C", 0.1667, 0.1667, 0.2396], ["C", 0.3333, 0.5, 0.2396], ["C", 0.5, 0.8333, 0.2396], ["C", 0.5, 0.3333, 0.2396], ["C", 0.6667, 0.6667, 0.2396], ["C", 0.8333, 0.0, 0.2396], ["C", 0.6667, 0.1667, 0.2396], ["C", 0.8333, 0.5, 0.2396], ["C", 0.0, 0.8333, 0.2396], ["C", 0.0, 0.3333, 0.2396], ["H", 0.1667, 0.6667, 0.2635], ["H", 0.3333, 0.0, 0.2635], ["H", 0.1667, 0.1667, 0.2635], ["H", 0.3333, 0.5, 0.2635], ["H", 0.5, 0.8333, 0.2635], ["H", 0.5, 0.3333, 0.2635], ["H", 0.6667, 0.6667, 0.2635], ["H", 0.8333, 0.0, 0.2635], ["H", 0.6667, 0.1667, 0.2635], ["H", 0.8333, 0.5, 0.2635], ["H", 0.0, 0.8333, 0.2635], ["H", 0.0, 0.3333, 0.2635], ["Y", 0.141, 0.4045, 0.8232], ["Y", 0.6948, 0.1042, 0.8097], ["O", 0.6851, 0.326, 0.6522], ["O", 0.7635, 0.93, 0.8245], ["O", 0.6613, 0.831, 0.9626], ["O", 0.8606, 0.6447, 0.8131], ["O", 0.9517, 0.5517, 0.9094], ["O", 0.3541, 0.6975, 0.6517], ["Y", 0.0717, 0.1656, 0.6797], ["O", 0.9313, 0.241, 0.7985], ["O", 0.1735, 0.8944, 0.8926], ["Y", 0.6742, 0.6949, 0.7955], ["O", 0.4362, 0.105, 0.719], ["Y", 0.0928, 0.6598, 0.7468], ["O", 0.4243, 0.2316, 0.8996], ["O", 0.6913, 0.1585, 0.8564], ["Y", 0.8744, 0.3469, 0.8793], ["O", 0.2759, 0.8178, 0.8452], ["O", 0.8571, 0.7584, 0.8793], ["O", 0.0463, 0.1223, 0.7585], ["O", 0.4932, 0.5072, 0.9645], ["O", 0.6708, 0.323, 0.8039], ["Y", 0.6122, 0.5632, 0.8762], ["O", 0.2195, 0.8884, 0.7657], ["O", 0.287, 0.346, 0.795], ["O", 0.9965, 0.4957, 0.6525], ["O", 0.5221, 0.0156, 0.9623], ["Ti", 0.8982, 0.9475, 0.7325], ["O", 0.1594, 0.8325, 0.6513], ["O", 0.6508, 0.4425, 0.7053], ["Ti", 0.4628, 0.3555, 0.8026], ["O", 0.4991, 0.0179, 0.8986], ["O", 0.4781, 0.6987, 0.7765], ["O", 0.3462, 0.2086, 0.9616], ["O", 0.979, 0.4889, 0.8387], ["O", 0.9599, 0.6176, 0.7037], ["O", 0.5558, 0.9186, 0.7042], ["O", 0.1295, 0.3225, 0.9617], ["Y", 0.0111, 0.8524, 0.9312], ["Y", 0.8016, 0.9355, 0.875], ["Ti", 0.5525, 0.216, 0.8722], ["O", 0.3491, 0.6003, 0.8358], ["O", 0.6572, 0.4995, 0.9203], ["Y", 0.959, 0.7973, 0.6779], ["O", 0.5228, 0.0196, 0.6488], ["Ti", 0.4611, 0.3622, 0.9342], ["O", 0.8062, 0.3167, 0.7079], ["O", 0.3202, 0.6528, 0.9642], ["O", 0.6897, 0.3988, 0.867], ["O", 0.5546, 0.5107, 0.8284], ["Y", 0.2441, 0.1006, 0.7434], ["Y", 0.6359, 0.3146, 0.748], ["O", 0.8845, 0.1751, 0.6492], ["Y", 0.5711, 0.7358, 0.6835], ["Y", 0.3307, 0.4842, 0.7497], ["O", 0.1902, 0.3609, 0.6524], ["Ti", 0.9766, 0.162, 0.9341], ["O", 0.8141, 0.627, 0.6497], ["O", 0.4012, 0.4604, 0.9103], ["O", 0.1225, 0.4608, 0.7315], ["O", 0.3965, 0.5511, 0.7049], ["Y", 0.4641, 0.9357, 0.7464], ["O", 0.4129, 0.1836, 0.8418], ["O", 0.3325, 0.1636, 0.6536], ["Ti", 0.8512, 0.4729, 0.8063], ["O", 0.0823, 0.2035, 0.8471], ["Y", 0.014, 0.7353, 0.8537], ["O", 0.8443, 0.6604, 0.9621], ["Y", 0.3059, 0.99, 0.8104], ["O", 0.0296, 0.3191, 0.9087], ["O", 0.6585, 0.3502, 0.9658], ["O", 0.6054, 0.7578, 0.8891], ["O", 0.1553, 0.8335, 0.9615], ["O", 0.2664, 0.7617, 0.7132], ["Ti", 0.3265, 0.8584, 0.8863], ["O", 0.8478, 0.8613, 0.7695], ["O", 0.5165, 0.5353, 0.6501], ["O", 0.2647, 0.2721, 0.7143], ["O", 0.0033, 0.9888, 0.6494], ["O", 0.8858, 0.4661, 0.7658], ["Y", 0.927, 0.2656, 0.7482], ["O", 0.1028, 0.958, 0.8326], ["Y", 0.135, 0.5241, 0.934], ["Y", 0.4969, 0.6866, 0.9324], ["O", 0.4708, 0.9275, 0.7994], ["O", 0.7856, 0.0641, 0.9121], ["O", 0.0229, 0.0518, 0.9062], ["O", 0.7163, 0.2792, 0.9168], ["O", 0.8263, 0.1642, 0.9625], ["Y", 0.4429, 0.3642, 0.6823], ["O", 0.3032, 0.7045, 0.9057], ["O", 0.781, 0.7986, 0.7075], ["O", 0.4144, 0.1819, 0.7789], ["O", 0.9646, 0.4874, 0.9653], ["O", 0.8844, 0.0993, 0.7116], ["Y", 0.9858, 0.0525, 0.8052], ["O", 0.5559, 0.4718, 0.7695], ["O", 0.6904, 0.871, 0.6479], ["O", 0.9931, 0.012, 0.9624], ["Ti", 0.8075, 0.4588, 0.6837], ["Y", 0.3512, 0.9425, 0.68], ["Y", 0.713, 0.1137, 0.6804], ["O", 0.679, 0.1317, 0.7588], ["Ti", 0.3627, 0.7175, 0.8074], ["O", 0.064, 0.9691, 0.7121], ["Y", 0.1882, 0.5534, 0.6839], ["Ti", 0.6505, 0.0984, 0.9311], ["O", 0.1942, 0.5972, 0.7879], ["Y", 0.2061, 0.1276, 0.8729], ["Ti", 0.8015, 0.4839, 0.939]]}, "structure_after_r2scan": {"lattice_angstrom": [[9.228, 5.328, 0.0], [-9.228, 5.328, 0.0], [0.0, 0.0, 44.669]], "sites_fractional": [["Si", 0.0001, 0.4993, 0.615], ["Si", 0.1702, 0.8334, 0.6137], ["Si", 0.9993, 0.9941, 0.6133], ["Si", 0.171, 0.3384, 0.6144], ["Si", 0.3391, 0.673, 0.6145], ["Si", 0.3319, 0.1663, 0.615], ["Si", 0.5042, 0.5049, 0.613], ["Si", 0.6725, 0.8415, 0.6126], ["Si", 0.5099, 0.0066, 0.6132], ["Si", 0.6714, 0.3343, 0.6146], ["Si", 0.8281, 0.6617, 0.6129], ["Si", 0.8468, 0.1707, 0.6127], ["C", 0.1687, 0.6665, 0.6006], ["C", 0.3374, 0.0025, 0.6006], ["C", 0.1666, 0.1673, 0.6007], ["C", 0.3366, 0.504, 0.6002], ["C", 0.5031, 0.8372, 0.5993], ["C", 0.5019, 0.3334, 0.601], ["C", 0.6681, 0.6709, 0.5988], ["C", 0.8391, 0.0019, 0.5983], ["C", 0.6755, 0.1711, 0.5998], ["C", 0.8348, 0.4991, 0.5997], ["C", 0.0011, 0.8294, 0.5997], ["C", 0.0072, 0.3393, 0.5992], ["Si", 0.1667, 0.6661, 0.5577], ["Si", 0.334, 0.0005, 0.5576], ["Si", 0.1663, 0.1669, 0.5577], ["Si", 0.3335, 0.5008, 0.5575], ["Si", 0.5001, 0.8336, 0.5572], ["Si", 0.5002, 0.3329, 0.5578], ["Si", 0.6668, 0.6676, 0.5569], ["Si", 0.8344, 0.0002, 0.5567], ["Si", 0.6684, 0.1677, 0.5574], ["Si", 0.8336, 0.4994, 0.5574], ["Si", 0.9999, 0.8322, 0.5573], ["Si", 0.0015, 0.3348, 0.5572], ["C", 0.1667, 0.5, 0.5432], ["C", 0.3333, 0.8333, 0.5432], ["C", 0.1667, 1.0, 0.5432], ["C", 0.3333, 0.3333, 0.5432], ["C", 0.5, 0.6667, 0.5432], ["C", 0.5, 0.1667, 0.5432], ["C", 0.6667, 0.5, 0.5432], ["C", 0.8333, 0.8333, 0.5432], ["C", 0.6667, 1.0, 0.5432], ["C", 0.8333, 0.3333, 0.5432], ["C", 0.0, 0.6667, 0.5432], ["C", 0.0, 0.1667, 0.5432], ["Si", 0.1667, 0.5, 0.5008], ["Si", 0.3333, 0.8333, 0.5008], ["Si", 0.1667, 1.0, 0.5008], ["Si", 0.3333, 0.3333, 0.5008], ["Si", 0.5, 0.6667, 0.5008], ["Si", 0.5, 0.1667, 0.5008], ["Si", 0.6667, 0.5, 0.5008], ["Si", 0.8333, 0.8333, 0.5008], ["Si", 0.6667, 1.0, 0.5008], ["Si", 0.8333, 0.3333, 0.5008], ["Si", 0.0, 0.6667, 0.5008], ["Si", 0.0, 0.1667, 0.5008], ["C", 0.1667, 0.6667, 0.4866], ["C", 0.3333, 0.0, 0.4866], ["C", 0.1667, 0.1667, 0.4866], ["C", 0.3333, 0.5, 0.4866], ["C", 0.5, 0.8333, 0.4866], ["C", 0.5, 0.3333, 0.4866], ["C", 0.6667, 0.6667, 0.4866], ["C", 0.8333, 0.0, 0.4866], ["C", 0.6667, 0.1667, 0.4866], ["C", 0.8333, 0.5, 0.4866], ["C", 0.0, 0.8333, 0.4866], ["C", 0.0, 0.3333, 0.4866], ["Si", 0.1667, 0.6667, 0.4444], ["Si", 0.3333, 0.0, 0.4444], ["Si", 0.1667, 0.1667, 0.4444], ["Si", 0.3333, 0.5, 0.4444], ["Si", 0.5, 0.8333, 0.4444], ["Si", 0.5, 0.3333, 0.4444], ["Si", 0.6667, 0.6667, 0.4444], ["Si", 0.8333, 0.0, 0.4444], ["Si", 0.6667, 0.1667, 0.4444], ["Si", 0.8333, 0.5, 0.4444], ["Si", 0.0, 0.8333, 0.4444], ["Si", 0.0, 0.3333, 0.4444], ["C", 1.0, 0.5, 0.4304], ["C", 0.1667, 0.8333, 0.4304], ["C", 0.0, 0.0, 0.4304], ["C", 0.1667, 0.3333, 0.4304], ["C", 0.3333, 0.6667, 0.4304], ["C", 0.3333, 0.1667, 0.4304], ["C", 0.5, 0.5, 0.4304], ["C", 0.6667, 0.8333, 0.4304], ["C", 0.5, 1.0, 0.4304], ["C", 0.6667, 0.3333, 0.4304], ["C", 0.8333, 0.6667, 0.4304], ["C", 0.8333, 0.1667, 0.4304], ["Si", 1.0, 0.5, 0.388], ["Si", 0.1667, 0.8333, 0.388], ["Si", 0.0, 0.0, 0.388], ["Si", 0.1667, 0.3333, 0.388], ["Si", 0.3333, 0.6667, 0.388], ["Si", 0.3333, 0.1667, 0.388], ["Si", 0.5, 0.5, 0.388], ["Si", 0.6667, 0.8333, 0.388], ["Si", 0.5, 1.0, 0.388], ["Si", 0.6667, 0.3333, 0.388], ["Si", 0.8333, 0.6667, 0.388], ["Si", 0.8333, 0.1667, 0.388], ["C", 0.1667, 0.6667, 0.3739], ["C", 0.3333, 0.0, 0.3739], ["C", 0.1667, 0.1667, 0.3739], ["C", 0.3333, 0.5, 0.3739], ["C", 0.5, 0.8333, 0.3739], ["C", 0.5, 0.3333, 0.3739], ["C", 0.6667, 0.6667, 0.3739], ["C", 0.8333, 0.0, 0.3739], ["C", 0.6667, 0.1667, 0.3739], ["C", 0.8333, 0.5, 0.3739], ["C", 0.0, 0.8333, 0.3739], ["C", 0.0, 0.3333, 0.3739], ["H", 0.1667, 0.6667, 0.35], ["H", 0.3333, 0.0, 0.35], ["H", 0.1667, 0.1667, 0.35], ["H", 0.3333, 0.5, 0.35], ["H", 0.5, 0.8333, 0.35], ["H", 0.5, 0.3333, 0.35], ["H", 0.6667, 0.6667, 0.35], ["H", 0.8333, 0.0, 0.35], ["H", 0.6667, 0.1667, 0.35], ["H", 0.8333, 0.5, 0.35], ["H", 0.0, 0.8333, 0.35], ["H", 0.0, 0.3333, 0.35], ["Si", 0.9909, 0.4948, 0.0017], ["Si", 0.1649, 0.8317, 0.9984], ["Si", 0.9957, 0.998, 0.9998], ["Si", 0.1578, 0.3265, 0.9989], ["Si", 0.3276, 0.6609, 0.0001], ["Si", 0.3323, 0.1697, 0.9985], ["Si", 0.4968, 0.4977, 0.0008], ["Si", 0.6621, 0.8308, 0.9985], ["Si", 0.4986, 0.9986, 0.9995], ["Si", 0.6611, 0.3318, 0.0021], ["Si", 0.8318, 0.6627, 0.9993], ["Si", 0.829, 0.1634, 0.0], ["C", 0.1619, 0.6638, 0.0135], ["C", 0.3317, 0.0004, 0.0123], ["C", 0.1633, 0.164, 0.0132], ["C", 0.3274, 0.4942, 0.0137], ["C", 0.4954, 0.8302, 0.0134], ["C", 0.4958, 0.3319, 0.015], ["C", 0.6658, 0.6657, 0.0131], ["C", 0.8293, 0.9973, 0.0136], ["C", 0.6643, 0.1652, 0.014], ["C", 0.8283, 0.4982, 0.0153], ["C", 0.9974, 0.8315, 0.013], ["C", 0.9952, 0.3298, 0.0142], ["Si", 0.166, 0.6665, 0.056], ["Si", 0.333, 0.0002, 0.0555], ["Si", 0.1664, 0.1664, 0.0559], ["Si", 0.3318, 0.4983, 0.0561], ["Si", 0.4992, 0.8327, 0.0559], ["Si", 0.4989, 0.3328, 0.0567], ["Si", 0.667, 0.6668, 0.0559], ["Si", 0.8324, 0.9993, 0.056], ["Si", 0.6664, 0.1662, 0.0564], ["Si", 0.8324, 0.5001, 0.0569], ["Si", 0.9994, 0.8329, 0.0558], ["Si", 0.9993, 0.3324, 0.0564], ["C", 0.1667, 0.5, 0.0703], ["C", 0.3333, 0.8333, 0.0703], ["C", 0.1667, 1.0, 0.0703], ["C", 0.3333, 0.3333, 0.0703], ["C", 0.5, 0.6667, 0.0703], ["C", 0.5, 0.1667, 0.0703], ["C", 0.6667, 0.5, 0.0703], ["C", 0.8333, 0.8333, 0.0703], ["C", 0.6667, 1.0, 0.0703], ["C", 0.8333, 0.3333, 0.0703], ["C", 0.0, 0.6667, 0.0703], ["C", 0.0, 0.1667, 0.0703], ["Si", 0.1667, 0.5, 0.1127], ["Si", 0.3333, 0.8333, 0.1127], ["Si", 0.1667, 1.0, 0.1127], ["Si", 0.3333, 0.3333, 0.1127], ["Si", 0.5, 0.6667, 0.1127], ["Si", 0.5, 0.1667, 0.1127], ["Si", 0.6667, 0.5, 0.1127], ["Si", 0.8333, 0.8333, 0.1127], ["Si", 0.6667, 1.0, 0.1127], ["Si", 0.8333, 0.3333, 0.1127], ["Si", 0.0, 0.6667, 0.1127], ["Si", 0.0, 0.1667, 0.1127], ["C", 0.1667, 0.6667, 0.1269], ["C", 0.3333, 0.0, 0.1269], ["C", 0.1667, 0.1667, 0.1269], ["C", 0.3333, 0.5, 0.1269], ["C", 0.5, 0.8333, 0.1269], ["C", 0.5, 0.3333, 0.1269], ["C", 0.6667, 0.6667, 0.1269], ["C", 0.8333, 0.0, 0.1269], ["C", 0.6667, 0.1667, 0.1269], ["C", 0.8333, 0.5, 0.1269], ["C", 0.0, 0.8333, 0.1269], ["C", 0.0, 0.3333, 0.1269], ["Si", 0.1667, 0.6667, 0.1691], ["Si", 0.3333, 0.0, 0.1691], ["Si", 0.1667, 0.1667, 0.1691], ["Si", 0.3333, 0.5, 0.1691], ["Si", 0.5, 0.8333, 0.1691], ["Si", 0.5, 0.3333, 0.1691], ["Si", 0.6667, 0.6667, 0.1691], ["Si", 0.8333, 0.0, 0.1691], ["Si", 0.6667, 0.1667, 0.1691], ["Si", 0.8333, 0.5, 0.1691], ["Si", 0.0, 0.8333, 0.1691], ["Si", 0.0, 0.3333, 0.1691], ["C", 1.0, 0.5, 0.1831], ["C", 0.1667, 0.8333, 0.1831], ["C", 0.0, 0.0, 0.1831], ["C", 0.1667, 0.3333, 0.1831], ["C", 0.3333, 0.6667, 0.1831], ["C", 0.3333, 0.1667, 0.1831], ["C", 0.5, 0.5, 0.1831], ["C", 0.6667, 0.8333, 0.1831], ["C", 0.5, 1.0, 0.1831], ["C", 0.6667, 0.3333, 0.1831], ["C", 0.8333, 0.6667, 0.1831], ["C", 0.8333, 0.1667, 0.1831], ["Si", 1.0, 0.5, 0.2255], ["Si", 0.1667, 0.8333, 0.2255], ["Si", 0.0, 0.0, 0.2255], ["Si", 0.1667, 0.3333, 0.2255], ["Si", 0.3333, 0.6667, 0.2255], ["Si", 0.3333, 0.1667, 0.2255], ["Si", 0.5, 0.5, 0.2255], ["Si", 0.6667, 0.8333, 0.2255], ["Si", 0.5, 1.0, 0.2255], ["Si", 0.6667, 0.3333, 0.2255], ["Si", 0.8333, 0.6667, 0.2255], ["Si", 0.8333, 0.1667, 0.2255], ["C", 0.1667, 0.6667, 0.2396], ["C", 0.3333, 0.0, 0.2396], ["C", 0.1667, 0.1667, 0.2396], ["C", 0.3333, 0.5, 0.2396], ["C", 0.5, 0.8333, 0.2396], ["C", 0.5, 0.3333, 0.2396], ["C", 0.6667, 0.6667, 0.2396], ["C", 0.8333, 0.0, 0.2396], ["C", 0.6667, 0.1667, 0.2396], ["C", 0.8333, 0.5, 0.2396], ["C", 0.0, 0.8333, 0.2396], ["C", 0.0, 0.3333, 0.2396], ["H", 0.1667, 0.6667, 0.2635], ["H", 0.3333, 0.0, 0.2635], ["H", 0.1667, 0.1667, 0.2635], ["H", 0.3333, 0.5, 0.2635], ["H", 0.5, 0.8333, 0.2635], ["H", 0.5, 0.3333, 0.2635], ["H", 0.6667, 0.6667, 0.2635], ["H", 0.8333, 0.0, 0.2635], ["H", 0.6667, 0.1667, 0.2635], ["H", 0.8333, 0.5, 0.2635], ["H", 0.0, 0.8333, 0.2635], ["H", 0.0, 0.3333, 0.2635], ["Y", 0.1464, 0.3736, 0.8236], ["Y", 0.7022, 0.0743, 0.8106], ["O", 0.6744, 0.3353, 0.6521], ["O", 0.7681, 0.8993, 0.8239], ["O", 0.6533, 0.8274, 0.9622], ["O", 0.8684, 0.6151, 0.8107], ["O", 0.9499, 0.5318, 0.9084], ["O", 0.3454, 0.6879, 0.6518], ["Y", 0.1123, 0.151, 0.6792], ["O", 0.9408, 0.2069, 0.798], ["O", 0.1711, 0.8651, 0.8921], ["Y", 0.6816, 0.6708, 0.7949], ["O", 0.4493, 0.0605, 0.7197], ["Y", 0.0984, 0.6257, 0.7479], ["O", 0.4259, 0.2112, 0.9005], ["O", 0.701, 0.1306, 0.8572], ["Y", 0.8726, 0.3238, 0.8797], ["O", 0.2755, 0.782, 0.8453], ["O", 0.8513, 0.7319, 0.8761], ["O", 0.0663, 0.0923, 0.7581], ["O", 0.4963, 0.4979, 0.9641], ["O", 0.6777, 0.2915, 0.803], ["Y", 0.6079, 0.5378, 0.8756], ["O", 0.2283, 0.8548, 0.7659], ["O", 0.2964, 0.3241, 0.7944], ["O", 0.993, 0.4928, 0.6523], ["O", 0.5193, 0.0118, 0.9628], ["Ti", 0.9196, 0.9247, 0.7317], ["O", 0.1746, 0.8333, 0.6509], ["O", 0.6691, 0.4162, 0.708], ["Ti", 0.4702, 0.332, 0.8008], ["O", 0.4984, 0.9877, 0.8988], ["O", 0.4823, 0.6716, 0.7754], ["O", 0.3439, 0.1982, 0.962], ["O", 0.9796, 0.4549, 0.8381], ["O", 0.9678, 0.5862, 0.7045], ["O", 0.5595, 0.8688, 0.7043], ["O", 0.1281, 0.3112, 0.9619], ["Y", 0.0154, 0.8384, 0.9321], ["Y", 0.8002, 0.9114, 0.875], ["Ti", 0.553, 0.1855, 0.8748], ["O", 0.3588, 0.5688, 0.8357], ["O", 0.6601, 0.4838, 0.9195], ["Y", 0.9761, 0.7709, 0.6776], ["O", 0.5291, 0.0198, 0.65], ["Ti", 0.4638, 0.3462, 0.9349], ["O", 0.8105, 0.2756, 0.707], ["O", 0.3185, 0.6433, 0.9636], ["O", 0.6868, 0.3688, 0.867], ["O", 0.5638, 0.4837, 0.8271], ["Y", 0.2613, 0.0657, 0.7428], ["Y", 0.6422, 0.273, 0.7482], ["O", 0.8777, 0.1756, 0.6483], ["Y", 0.5976, 0.7013, 0.6826], ["Y", 0.344, 0.4497, 0.7474], ["O", 0.1789, 0.347, 0.652], ["Ti", 0.9752, 0.1407, 0.9341], ["O", 0.8061, 0.6435, 0.6491], ["O", 0.4019, 0.4405, 0.9102], ["O", 0.1313, 0.4228, 0.7308], ["O", 0.4075, 0.5281, 0.7033], ["Y", 0.4748, 0.8901, 0.7473], ["O", 0.4132, 0.1361, 0.8446], ["O", 0.3191, 0.1652, 0.6522], ["Ti", 0.8574, 0.4421, 0.8054], ["O", 0.0921, 0.1729, 0.8461], ["Y", 0.0117, 0.7041, 0.8538], ["O", 0.8446, 0.6516, 0.9616], ["Y", 0.3105, 0.9562, 0.811], ["O", 0.0291, 0.2976, 0.9083], ["O", 0.6558, 0.3413, 0.9655], ["O", 0.6052, 0.7344, 0.8892], ["O", 0.161, 0.8302, 0.9621], ["O", 0.272, 0.7216, 0.7153], ["Ti", 0.3258, 0.8304, 0.886], ["O", 0.8531, 0.8381, 0.7686], ["O", 0.5096, 0.5134, 0.6495], ["O", 0.3013, 0.2499, 0.7146], ["O", 0.9982, 0.9734, 0.65], ["O", 0.8923, 0.4259, 0.7651], ["Y", 0.9365, 0.2315, 0.7481], ["O", 0.1064, 0.9249, 0.8319], ["Y", 0.1323, 0.5018, 0.9342], ["Y", 0.495, 0.6684, 0.9324], ["O", 0.4782, 0.8965, 0.8007], ["O", 0.7888, 0.038, 0.9135], ["O", 0.0257, 0.0304, 0.906], ["O", 0.7119, 0.2527, 0.9172], ["O", 0.8254, 0.1546, 0.9624], ["Y", 0.4764, 0.3442, 0.6802], ["O", 0.2999, 0.6746, 0.9047], ["O", 0.8013, 0.7733, 0.7075], ["O", 0.421, 0.1522, 0.7798], ["O", 0.9654, 0.4799, 0.9651], ["O", 0.9072, 0.0734, 0.7105], ["Y", 0.9932, 0.0209, 0.8048], ["O", 0.5615, 0.4445, 0.7681], ["O", 0.6816, 0.8639, 0.6487], ["O", 0.9921, 0.0006, 0.9625], ["Ti", 0.819, 0.4235, 0.685], ["Y", 0.3615, 0.8896, 0.6806], ["Y", 0.7211, 0.0622, 0.6805], ["O", 0.6888, 0.0931, 0.759], ["Ti", 0.3678, 0.6859, 0.8078], ["O", 0.0843, 0.945, 0.7109], ["Y", 0.1951, 0.5227, 0.6838], ["Ti", 0.6541, 0.0758, 0.933], ["O", 0.1968, 0.5683, 0.7892], ["Y", 0.2086, 0.0939, 0.8732], ["Ti", 0.8024, 0.4704, 0.9391]]}, "definitions": "The barrier for holes is the channel's valence edge less the insulator's, and that for electrons is the insulator's conduction edge less the channel's. By our own rule, the glass's valence edge passes over one filled level for every 20 anions, which in oxides usually puts it 0.2 to 0.7 eV under the highest, and with nitrogen can put it further. Its conduction edge passes over up to as many empty levels that are spread over fewer than ten atoms.", "notes_on_the_results": {"known_limit": "Against 12 measured cases on GaN and SiC, ten of this method's conduction edges were within about 0.8 eV, as often high as low. MgO's was about 3 eV too low, and that of an oxide of Al and Ti 1.5 eV too high. So a change in the barrier for electrons between insulators was no better than predicting none. "}, "run_times": ["r²SCAN and HSE06 on the channel's crystal (8 atoms): 8 s on 16 vCPUs (Intel Xeon).", "melt, quench and vibrations of the glass with PET-MAD, 6 runs (98 atoms): 1,587 to 1,662 s each on 4 vCPUs (AMD EPYC).", "r²SCAN relaxation of the glass in the DFT code, 6 runs (98 atoms): 84 to 285 s each on 16 vCPUs (AMD EPYC).", "levels of the glass in the DFT code, once with HSE06 and twice with dielectric-dependent PBE0, 6 runs (98 atoms): 215 to 351 s each on 16 vCPUs (AMD EPYC).", "melt and quench of the insulator on the channel with PET-MAD, 10 runs (278 atoms): 615 to 1,446 s each on 16 vCPUs (AMD EPYC, Intel Xeon).", "r²SCAN relaxation of the stack in the DFT code, 10 runs (374 atoms): 202 to 395 s each on 16 vCPUs (AMD EPYC)."]}